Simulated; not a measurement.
{"formula": "CuSc5Se8", "space_group": "F-43m", "property": "band gap under pressure", "method": {"name": "r²SCAN, from cells of slightly less and more volume with the shape and atoms relaxed, at 0 K", "program": "dft", "known_error": "In our tests of r²SCAN on nine mostly stiff crystals without moments, the gap's dE/d ln V was on average 1.0 eV from the measured one and its dE/dP 7 meV per GPa, though a soft crystal's error per GPa can be many times that."}, "notes": ["The remaining notes are on the crystal's structure and ground state.", "r²SCAN puts Cu's and Ag's filled d levels too high, so such a compound's gap is typically 0.6 to 1.1 eV too narrow, and can close."], "caution": "Some of these results are doubtful; see the notes after them.", "values": {"gap_slope_with_pressure_meV_per_GPa": -11.9, "gap_slope_with_log_volume_eV": 0.79, "least_direct_gap_slope_with_log_volume_eV": 0.79, "hydrostatic_bulk_modulus_GPa": 66.9}, "structure": {"cell": {"a": 11.087}, "sites": [["Cu", "4a", 0, 0, 0], ["Sc", "4c", 0.25, 0.25, 0.25], ["Sc", "16e", 0.6307, 0.6307, 0.6307], ["Se", "16e", 0.3832, 0.3832, 0.3832], ["Se", "16e", 0.8719, 0.8719, 0.8719]], "relaxed_in": "r²SCAN", "starting_structure": "a calculated one from the Alexandria database"}, "ground_state": {"method": "r²SCAN", "program": "dft", "energy_above_hull_meV_per_atom": 49, "band_gap_eV": 1.12, "magnetic_order": "none"}, "notes_on_the_results": {"notes": ["With 2% less and more volume (steps of 0.02 in ln V), and the shape and atoms relaxed, the pressure changes by +1.40 and −1.28 GPa, which is a bulk modulus of 66.9 GPa.", "The r²SCAN gap changes by −16 meV when squeezed and by +15 meV when stretched, so dE/d ln V is 0.79 eV and dE/dP is −11.9 meV per GPa.", "The gap stays direct, so the least direct gap has nearly the same slope.", "A slope of under 1 eV in the volume is within the method's error, so even its sign is unsure."]}, "run_times": {"this_property": ["r²SCAN relaxation in a fixed cell, 3 runs (14 atoms, 5×5×5 k-mesh): from 11 s (2 steps) to 16 s (4 steps) on 16 vCPUs (AMD EPYC), summing to 40 s.", "r²SCAN single point with band energies, 3 runs (14 atoms, 3×3×3 k-mesh, bands at 8 k-points): 12 to 13 s each on 4 vCPUs (AMD EPYC), summing to 37 s.", "Together these used 13 vCPU-minutes."]}}